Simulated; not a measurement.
{"material": "TiAl(101) on Sr-ended SrHfO₃(010) (orthorhombic perovskite structure)", "family": "metal films on oxides and halides", "design": {"metal": "TiAl(101)", "substrate": "SrHfO3(010):Sr"}, "interface": "TiAl(101) on Sr-ended SrHfO₃(010) (orthorhombic perovskite structure)", "metal_structure": "L1₀", "model": "A clean film on a clean face, at 0 K. It is strained to a common cell with at least six of its atoms to a layer, and never to a smaller one or a multiple of that, even where the two lattices match, so it usually meets the face at many different sites. The work of adhesion is the work to part them, or twice the metal's surface energy if that is less. The contact angle follows from it by the Young–Dupré equation.", "method": "r²SCAN+rVV10 with PAW at 450 eV, in the DFT code. The learned potential PET-MAD searched for the face's reconstruction and the film's placing, and DFT relaxed the lowest that it found, with the ceramic's lower half held and the film's outer layers rigid. There is no dipole correction. Each material's crystal and surface energy, and an insulator's band edges, were calculated once beforehand, and aren't among this design's timed runs.", "check_against_measurements": {"summary": "The work of adhesion was compared with published wetting, mostly read at second hand (Harding 1970, Ogino 1973, Li 1992, Gladkikh 2015, and others). Nearly all is of liquid drops, whose works were divided by 0.78, the median ratio of the liquids' measured tensions to the calculated surface energies. On 46 pairs, changes were 0.73 J/m² off, against 0.84 for predicting none, but changes of substrate alone were no better than predicting none, and Fe, Co and Ni on silica came out about 1 J/m² too low. So the least change is supported only for a change of metal. A single contact angle, fitted to all pairs, does better, at 0.60. Pairs that reacted in the laboratory were left out, though some are allowed here, such as Ti on MgO. The angle was not scored, and the height and the barrier are unchecked. Three pairs that were found later, on Y₂O₃ and BaTiO₃, were missed by 0.4 to 0.6 J/m², and leave those figures nearly as they are. Only 16 of the listed crystals were compared, so the rest are unchecked, as are films of Sb, Bi and compounds.", "properties": {"work of adhesion": {"bar": "missed, with an error in a change of 0.73 J/m² where at most 0.45 was allowed, and 73% of signs right where 80% were needed", "least_change_taken_as_resolved": "0.8 J/m²"}}, "failed": {"a work of adhesion's change between two substrates": "an error in a change of 0.68 J/m², against a bar of 0.45 and 0.60 for predicting no change"}}, "warnings": ["This face's ending names its highest atoms, or an ionic crystal's highest cation, which needn't make up its whole outer plane.", "The film is perfectly ordered, and none of its elements is let gather at a face. Its contact angle is only formal."], "work_of_adhesion_J_per_m2": 1.16, "work_to_part_J_per_m2": 1.16, "work_to_part_before_sides_relax_J_per_m2": 2.25, "work_to_part_by_PET_MAD_J_per_m2": 0.91, "given_back_as_sides_relax_J_per_m2": {"film": 0.82, "ceramic": 0.27}, "contact_angle_degrees": 116, "metal_surface_energy_J_per_m2": 2.05, "ceramic_surface_energy_mean_of_both_faces_J_per_m2": 1.52, "first_layer_above_highest_ceramic_atom_angstrom": 2.34, "first_layer_to_nearest_ceramic_atom": {"Al–Sr": {"least_angstrom": 3.05, "mean_angstrom": 3.19, "film_atoms": 7, "film_atoms_near_the_least": 6, "near_means_within_angstrom": 0.35}, "Al–O": {"least_angstrom": 1.96, "mean_angstrom": 3.12, "film_atoms": 7, "film_atoms_near_the_least": 2, "near_means_within_angstrom": 0.35}, "Al–Hf": {"least_angstrom": 3.99, "mean_angstrom": 4.84, "film_atoms": 7, "film_atoms_near_the_least": 2, "near_means_within_angstrom": 0.35}, "Ti–Sr": {"least_angstrom": 3.05, "mean_angstrom": 3.25, "film_atoms": 7, "film_atoms_near_the_least": 6, "near_means_within_angstrom": 0.35}, "Ti–O": {"least_angstrom": 1.96, "mean_angstrom": 2.81, "film_atoms": 7, "film_atoms_near_the_least": 4, "near_means_within_angstrom": 0.35}, "Ti–Hf": {"least_angstrom": 4.05, "mean_angstrom": 4.64, "film_atoms": 7, "film_atoms_near_the_least": 4, "near_means_within_angstrom": 0.35}}, "in_the_top_angstrom_of_a_cell_of_the_bare_face": "2 O and 2 Sr", "area_angstrom2": 99.8, "film_principal_strains": [0.0646, -0.0326], "angle_as_laid_between_film_shortest_in_plane_bond_and_face_shortest_repeat_degrees": 33.6, "k_mesh": [5, 2, 1], "electron_barrier_with_HSE06_edges_eV": 1.17, "ceramic_HSE06_gap_on_its_mesh_eV": 5.88, "barrier_range_over_the_middle_atoms_eV": 0.95, "barrier_definition": "The bulk's HSE06 conduction edge, lined up on the electrostatic potential at the slab's middle atoms, less the slab's r²SCAN+rVV10 Fermi level. The range is the span of those atoms' line-ups. That span is between single sites of a thin, relaxed slab, and isn't the mean's error. In 173 test designs the innermost atoms alone moved the mean by at most about 0.25 eV.", "bulk_HSE06_and_r2SCAN_edges_seconds_on_16_CPUs": 79, "crystals": ["SrHfO₃ is indexed in Pnma, with a = 5.781 Å, b = 8.139 Å, c = 5.754 Å, as DFT relaxed it. It started from the Materials Project's entry mp-3378, which PET-MAD relaxed first.", "TiAl is indexed in P4/mmm, with a = 2.806 Å, c = 4.057 Å, as DFT relaxed it. It started from the Materials Project's entry mp-1953, which PET-MAD relaxed first."], "structure_relaxed_by_PET_MAD": {"cell_angstrom": [[5.754, 0.0, 0.0], [0.0, 17.343, 0.0], [0.0, 0.0, 26.84]], "elements": ["Sr", "Sr", "Sr", "Sr", "Sr", "Sr", "O", "O", "O", "O", "O", "O", "O", "O", "O", "O", "O", "O", "Hf", "Hf", "Hf", "Hf", "Hf", "Hf", "O", "O", "O", "O", "O", "O", "Sr", "Sr", "Sr", "Sr", "Sr", "Sr", "O", "O", "O", "O", "O", "O", "O", "O", "O", "O", "O", "O", "Hf", "Hf", "Hf", "Hf", "Hf", "Hf", "O", "O", "O", "O", "O", "O", "Ti", "Ti", "Ti", "Ti", "Ti", "Ti", "Ti", "Al", "Al", "Al", "Al", "Al", "Al", "Al", "Ti", "Ti", "Ti", "Ti", "Ti", "Ti", "Ti", "Al", "Al", "Al", "Al", "Al", "Al", "Al", "Ti", "Ti", "Ti", "Ti", "Ti", "Ti", "Ti", "Al", "Al", "Al", "Al", "Al", "Al", "Al", "Ti", "Ti", "Ti", "Ti", "Ti", "Ti", "Ti", "Al", "Al", "Al", "Al", "Al", "Al", "Al"], "positions_angstrom": [[5.845, 11.714, 11.489], [5.75, -0.004, 11.598], [5.684, 5.746, 11.704], [2.815, 14.575, 11.644], [2.815, 2.763, 11.499], [2.978, 8.771, 11.657], [5.348, 14.404, 11.788], [5.279, 2.613, 11.882], [5.544, 9.14, 11.924], [3.244, 17.279, 11.787], [3.126, 5.28, 11.936], [3.356, 11.768, 11.874], [1.576, 13.114, 10.002], [1.434, 1.45, 9.98], [1.487, 7.261, 10.201], [1.338, 15.958, 10.016], [1.281, 4.382, 10.038], [1.475, 10.166, 10.002], [2.861, -0.054, 9.748], [2.827, 5.716, 9.845], [2.93, 11.592, 9.761], [-0.012, 14.442, 9.751], [-0.047, 2.832, 9.76], [0.05, 8.7, 9.836], [4.484, 12.862, 9.413], [4.337, 1.357, 9.453], [4.362, 7.158, 9.836], [4.203, 15.772, 9.467], [4.195, 4.231, 9.506], [4.274, 10.032, 9.531], [2.909, 14.3, 7.725], [2.909, 2.738, 7.725], [2.909, 8.519, 7.725], [5.721, 17.191, 7.725], [5.721, 5.629, 7.725], [5.721, 11.41, 7.725], [2.471, 11.649, 7.725], [2.471, 0.087, 7.725], [2.471, 5.868, 7.725], [0.405, 14.539, 7.725], [0.405, 2.977, 7.725], [0.405, 8.758, 7.725], [4.238, 15.82, 6.043], [4.238, 4.258, 6.043], [4.238, 10.039, 6.043], [4.392, 12.93, 6.042], [4.392, 1.368, 6.042], [4.392, 7.149, 6.042], [0.056, 14.429, 5.801], [0.056, 2.867, 5.801], [0.056, 8.648, 5.801], [2.821, 17.32, 5.801], [2.821, 5.758, 5.801], [2.821, 11.539, 5.801], [1.328, 16.001, 5.5], [1.328, 4.439, 5.5], [1.328, 10.22, 5.5], [1.549, 13.111, 5.503], [1.549, 1.549, 5.503], [1.549, 7.33, 5.503], [5.056, 19.784, 13.848], [6.325, 17.047, 14.714], [3.037, 22.337, 13.871], [5.691, 26.812, 13.839], [7.217, 24.568, 14.716], [3.596, 29.326, 13.813], [2.375, 31.998, 14.704], [3.347, 17.212, 13.734], [5.322, 31.88, 13.709], [7.765, 19.556, 14.492], [4.334, 24.589, 14.588], [6.047, 22.118, 14.607], [2.695, 26.927, 14.613], [6.679, 29.485, 14.49], [7.813, 17.903, 16.758], [3.75, 32.853, 16.729], [6.228, 20.358, 16.726], [2.845, 25.346, 16.878], [4.566, 22.903, 16.747], [6.992, 27.83, 16.748], [5.301, 30.392, 16.624], [4.892, 18.034, 16.717], [6.638, 32.753, 16.814], [3.364, 20.431, 16.614], [5.7, 25.449, 16.736], [7.491, 22.797, 16.746], [4.152, 27.867, 16.623], [2.497, 30.261, 16.706], [3.484, 18.741, 19.032], [5.128, 33.607, 19.032], [7.594, 21.219, 19.032], [4.306, 26.174, 19.032], [5.95, 23.696, 19.032], [2.662, 28.652, 19.032], [6.772, 31.129, 19.032], [6.361, 18.741, 19.032], [8.005, 33.607, 19.032], [4.717, 21.219, 19.032], [7.183, 26.174, 19.032], [3.073, 23.696, 19.032], [5.539, 28.652, 19.032], [3.895, 31.129, 19.032], [4.814, 19.543, 21.34], [6.458, 17.065, 21.34], [3.17, 22.021, 21.34], [5.636, 26.976, 21.34], [7.28, 24.498, 21.34], [3.992, 29.453, 21.34], [8.102, 31.931, 21.34], [3.581, 17.065, 21.34], [5.225, 31.931, 21.34], [7.691, 19.543, 21.34], [4.403, 24.498, 21.34], [6.047, 22.02, 21.34], [2.759, 26.976, 21.34], [6.869, 29.453, 21.34]]}, "structure_relaxed_by_DFT": {"cell_angstrom": [[5.754, 0.0, 0.0], [0.0, 17.343, 0.0], [0.0, 0.0, 26.84]], "elements": ["Sr", "Sr", "Sr", "Sr", "Sr", "Sr", "O", "O", "O", "O", "O", "O", "O", "O", "O", "O", "O", "O", "Hf", "Hf", "Hf", "Hf", "Hf", "Hf", "O", "O", "O", "O", "O", "O", "Sr", "Sr", "Sr", "Sr", "Sr", "Sr", "O", "O", "O", "O", "O", "O", "O", "O", "O", "O", "O", "O", "Hf", "Hf", "Hf", "Hf", "Hf", "Hf", "O", "O", "O", "O", "O", "O", "Ti", "Ti", "Ti", "Ti", "Ti", "Ti", "Ti", "Al", "Al", "Al", "Al", "Al", "Al", "Al", "Ti", "Ti", "Ti", "Ti", "Ti", "Ti", "Ti", "Al", "Al", "Al", "Al", "Al", "Al", "Al", "Ti", "Ti", "Ti", "Ti", "Ti", "Ti", "Ti", "Al", "Al", "Al", "Al", "Al", "Al", "Al", "Ti", "Ti", "Ti", "Ti", "Ti", "Ti", "Ti", "Al", "Al", "Al", "Al", "Al", "Al", "Al"], "positions_angstrom": [[5.832, 11.726, 11.476], [5.762, -0.003, 11.631], [5.691, 5.773, 11.698], [2.826, 14.568, 11.64], [2.811, 2.774, 11.515], [2.984, 8.804, 11.643], [5.346, 14.414, 11.775], [5.264, 2.603, 11.85], [5.553, 9.152, 11.886], [3.248, 17.272, 11.773], [3.17, 5.299, 11.909], [3.357, 11.753, 11.848], [1.582, 13.129, 9.982], [1.455, 1.468, 9.965], [1.51, 7.28, 10.177], [1.326, 15.977, 9.99], [1.274, 4.4, 10.039], [1.462, 10.188, 9.973], [2.87, -0.05, 9.76], [2.839, 5.714, 9.855], [2.934, 11.601, 9.771], [-0.012, 14.457, 9.761], [-0.052, 2.828, 9.784], [0.054, 8.705, 9.832], [4.49, 12.862, 9.407], [4.35, 1.348, 9.43], [4.383, 7.148, 9.802], [4.191, 15.761, 9.445], [4.187, 4.22, 9.477], [4.264, 10.024, 9.504], [2.909, 14.3, 7.725], [2.909, 2.738, 7.725], [2.909, 8.519, 7.725], [5.721, 17.191, 7.725], [5.721, 5.629, 7.725], [5.721, 11.41, 7.725], [2.471, 11.649, 7.725], [2.471, 0.087, 7.725], [2.471, 5.868, 7.725], [0.405, 14.539, 7.725], [0.405, 2.977, 7.725], [0.405, 8.758, 7.725], [4.238, 15.82, 6.043], [4.238, 4.258, 6.043], [4.238, 10.039, 6.043], [4.392, 12.93, 6.042], [4.392, 1.368, 6.042], [4.392, 7.149, 6.042], [0.056, 14.429, 5.801], [0.056, 2.867, 5.801], [0.056, 8.648, 5.801], [2.821, 17.32, 5.801], [2.821, 5.758, 5.801], [2.821, 11.539, 5.801], [1.328, 16.001, 5.5], [1.328, 4.439, 5.5], [1.328, 10.22, 5.5], [1.549, 13.111, 5.503], [1.549, 1.549, 5.503], [1.549, 7.33, 5.503], [4.998, 19.766, 13.869], [6.288, 17.088, 14.667], [3.09, 22.33, 13.862], [5.688, 26.825, 13.808], [7.216, 24.541, 14.667], [3.575, 29.308, 13.836], [2.285, 31.988, 14.646], [3.35, 17.218, 13.769], [5.299, 31.902, 13.73], [7.738, 19.555, 14.472], [4.324, 24.613, 14.56], [6.07, 22.076, 14.568], [2.694, 26.897, 14.587], [6.606, 29.495, 14.461], [7.788, 17.922, 16.733], [3.708, 32.845, 16.707], [6.208, 20.353, 16.712], [2.831, 25.348, 16.831], [4.576, 22.909, 16.703], [6.99, 27.852, 16.711], [5.291, 30.407, 16.63], [4.865, 18.03, 16.674], [6.604, 32.782, 16.765], [3.342, 20.432, 16.586], [5.703, 25.452, 16.69], [7.49, 22.793, 16.703], [4.136, 27.876, 16.581], [2.489, 30.275, 16.666], [3.477, 18.748, 18.972], [5.121, 33.613, 18.972], [7.587, 21.225, 18.972], [4.299, 26.18, 18.972], [5.943, 23.703, 18.972], [2.655, 28.658, 18.972], [6.765, 31.136, 18.972], [6.354, 18.748, 18.972], [7.998, 33.613, 18.972], [4.71, 21.225, 18.972], [7.176, 26.18, 18.972], [3.066, 23.703, 18.972], [5.532, 28.658, 18.972], [3.888, 31.136, 18.972], [4.807, 19.55, 21.28], [6.451, 17.072, 21.28], [3.163, 22.027, 21.28], [5.629, 26.982, 21.28], [7.273, 24.505, 21.28], [3.985, 29.46, 21.28], [8.095, 31.937, 21.28], [3.574, 17.072, 21.28], [5.218, 31.937, 21.28], [7.684, 19.549, 21.28], [4.396, 24.505, 21.28], [6.04, 22.027, 21.28], [2.752, 26.982, 21.28], [6.862, 29.46, 21.28]]}, "run_times": ["search of a film's placings with PET-MAD (116 atoms): 114 s on 16 vCPUs (AMD EPYC).", "r²SCAN+rVV10 relaxation of a slab, 5 runs (56 to 116 atoms): 68 to 1,177 s each on 16 vCPUs (AMD EPYC, Intel Xeon).", "r²SCAN+rVV10 levels of a slab (116 atoms): 79 s on 16 vCPUs (AMD EPYC)."]}